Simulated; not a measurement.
{"formula": "La2Ni9Ga", "space_group": "Cmmm", "property": "relaxed structure and formation energy", "method": {"name": "r²SCAN", "program": "dft", "known_error": "On magnetic metals in our tests, it missed measured formation enthalpies by 0.08 eV per atom and volumes by 2% on average. Its competing phases and elements may have used any of our builds. Put on one zero, their energies agreed within 0.13 meV per atom in nine of ten, but about one magnetic run in fifty ended in another state."}, "notes": ["A learned potential took the relaxation's first steps, and DFT finished it. No distortion of lower symmetry was looked for, except any that an order of spins or orbitals brings, so the crystal may be unstable against one.", "The hull is built from a list of measured and predicted phases of these elements, in the same method. Most of those were relaxed by a learned potential and then loosely by DFT, which in a few left the potential's cell as it was.", "In our tests the cohesive energies of 22 transition metals missed by 0.4 eV per atom on average, and a compound carries its elements' errors in proportion.", "The states at the Fermi level are averaged over about 0.1 eV.", "A label such as Ni1 counts that element's sites, in the structure's order.", "The formation energy is relative to double hcp La, ferromagnetic fcc Ni and α-Ga.", "Our list of phases has no other structure of this formula, so none was compared."], "caution": "Some of these results are doubtful; see the notes after them.", "values": {"formation_energy_eV_per_atom": -0.316, "energy_above_hull_meV_per_atom": 5, "cohesive_energy_eV_per_atom": 4.7, "band_gap_eV": 0.0, "states_at_fermi_level_per_eV_per_atom": 0.71, "unenhanced_sommerfeld_coefficient_mJ_per_K2_per_mol_of_atoms": 1.68, "density_g_per_cm3": 8.49, "volume_Å3_per_atom": 14.27, "magnetic_order": "ferromagnetic", "kind_of_order_is_decided_in_this_method": true, "net_moment_μB_per_formula_unit": 1.75, "dimensions_of_bonding": 3, "is_polar": false, "nearest_neighbours_Å": {"Ni–Ni": 2.44, "Ni–Ga": 2.47, "La–Ni": 2.83}, "neighbours": {"La": "16 Ni at 2.83 to 3.25 Å, 2 Ga at 3.27 Å and 1 La at 3.79 Å", "Ni1": "8 Ni (4 at 2.46 and 4 at 2.48 Å) and 4 La at 3.14 Å [icosahedron]", "Ni2": "8 Ni (4 at 2.44, 2 at 2.48 and 2 at 2.51 Å) and 4 La at 3.12 Å [icosahedron]", "Ni3": "6 Ni (4 at 2.46 and 2 at 2.51 Å), 2 Ga at 2.48 Å and 4 La at 3.25 Å [icosahedron]", "Ni4": "8 Ni (5 at 2.44 to 2.46 and 3 at 2.86 to 2.90 Å), 1 Ga at 2.47 Å and 3 La (1 at 2.83 and 2 at 2.90 Å)", "Ga": "8 Ni (4 at 2.47 and 4 at 2.48 Å) and 4 La at 3.27 Å [icosahedron]"}, "lowest_mixture_of_other_formulas": [{"formula": "LaNi5", "space_group": "P6/mmm", "share_of_atoms": 0.5, "formation_energy_eV_per_atom": -0.235, "structure_is_from": "the Materials Project"}, {"formula": "LaNi4Ga", "space_group": "Cmmm", "share_of_atoms": 0.5, "formation_energy_eV_per_atom": -0.408, "structure_is_by_analogy": true}], "energy_above_that_mixture_meV_per_atom": 5}, "structure": {"cell": {"a": 5.017, "b": 8.56, "c": 7.974}, "sites": [["La", "4k", 0, 0, 0.2374], ["Ni", "2b", 0.5, 0, 0], ["Ni", "4e", 0.25, 0.25, 0], ["Ni", "4f", 0.25, 0.25, 0.5], ["Ni", "8n", 0, 0.3306, 0.2485], ["Ga", "2c", 0.5, 0, 0.5]], "relaxed_in": "r²SCAN", "before_relaxation": {"source": "a guess, made by putting other elements into another crystal's structure, and relaxing or resizing it with learned potentials", "space_group": "Cmmm", "cell": {"a": 5.02, "b": 8.53, "c": 7.973}, "sites": [["La", "4k", 0, 0, 0.2383], ["Ni", "2b", 0.5, 0, 0], ["Ni", "4e", 0.25, 0.25, 0], ["Ni", "4f", 0.25, 0.25, 0.5], ["Ni", "8n", 0, 0.3315, 0.2488], ["Ga", "2c", 0.5, 0, 0.5]]}}, "notes_on_the_results": {"notes": ["The relaxed crystal is itself among the listed phases, one built by analogy with a form of La₂Ni₉Al.", "DFT often gives a metal weak moments that the real one lacks, so this one's may not be real."]}, "run_times": {"relaxation_and_ground_state": ["The learned potential PET-OMat, first guess at the structure, which DFT may not use (12 atoms): 7 s on 4 vCPUs (AMD EPYC).", "r²SCAN single point, 12 runs (12 atoms): from 13 s (180 k-points, light settings) to 39 s (180 k-points, spin-polarised, light settings) on 4 vCPUs (AMD EPYC), summing to 5.9 min.", "r²SCAN single point, 5 runs (spin-polarised): from 11 s (12 atoms, 180 k-points, light settings) to 58 s (24 atoms, 240 k-points) on 16 vCPUs (AMD EPYC), summing to 2.1 min.", "r²SCAN relaxation, 3 runs: from 15 s (12 atoms, 256 k-points, 5 steps) to 85 s (24 atoms, 240 k-points, spin-polarised, 4 steps) on 16 vCPUs (AMD EPYC), summing to 2.0 min.", "r²SCAN single point with band energies (12 atoms, 480 k-points, bands at 219 k-points, spin-polarised): 45 s on 16 vCPUs (AMD EPYC).", "Together these used 1.7 vCPU-hours."]}}